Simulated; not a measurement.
{"formula": "Sc5Ge3", "space_group": "P6_3/mcm", "property": "phonon-limited electrical resistivity", "method": {"name": "Harmonic phonons and their coupling to the electrons by linear response in r²SCAN, without spin–orbit coupling, and then the Boltzmann equation, whose result our own script scales to the converged plasma energy", "program": "dft", "known_error": "In our tests it gave 0.35 to 1.6 times the measured resistivities of 37 compounds, and typically 0.85 times."}, "notes": ["The mesh of phonons stands for a supercell 12 Å wide. The electrons' smearing of 0.4 eV, with which the phonons were calculated, can hide a weak charge-density wave. For the sums over the Fermi surface, the phonons and their coupling were interpolated onto a much denser mesh.", "The resistivity that is given without an axis is the inverse of the conductivity's mean over directions, the mean free path is a mean too, and the plasma energy a root mean square.", "In our tests on 20 superconductors, λ in r²SCAN was typically 1.5 times the value inferred from experiment."], "values": {"resistivity_300K_microohm_cm": 87, "resistivity_by_axis_300K_microohm_cm": {"a": 86, "c": 89}, "resistivity_rise_300K_percent_per_K": 0.38, "resistivity_77K_microohm_cm": 11, "resistivity_of_8nm_wire_along_best_of_three_axes_300K_microohm_cm": 110, "current_weighted_mean_free_path_300K_nm": 4.7, "drude_lifetime_300K_fs": 19, "electronic_thermal_conductivity_by_wiedemann_franz_300K_W_per_m_K": 8.5, "plasma_energy_eV": 1.7, "plasma_energy_by_axis_eV": {"a": 1.7, "c": 1.7}, "root_mean_square_fermi_speed_1e6_m_per_s": 0.2, "states_of_both_spins_at_fermi_level_per_eV_per_atom": 0.58, "electron_phonon_coupling_lambda": 0.22, "transport_electron_phonon_coupling": 0.25, "phonon_energy_below_which_half_of_the_transport_coupling_lies_meV": 21, "phonon_energy_below_which_half_of_the_resistivity_at_77K_lies_meV": 16}, "structure": {"cell": {"a": 7.936, "c": 5.902}, "sites": [["Sc", "4d", "1/3", "2/3", 0], ["Sc", "6g", 0.2412, 0, 0.25], ["Ge", "6g", 0.607, 0, 0.25]], "relaxed_in": "r²SCAN", "starting_structure": "a calculated one from the Materials Project"}, "ground_state": {"method": "r²SCAN", "program": "dft", "energy_above_hull_meV_per_atom": 0, "magnetic_order": "none"}, "notes_on_the_results": {"notes": ["In μΩ cm, the resistivity is 1207 times the transport coupling, λ_tr, over the square of the plasma energy in eV, times 0.94 for how fully 300 K excites the phonons, and times 0.92 for the rest: the current favours the states that scatter least, and the bands change within kT of the Fermi level. The rise with temperature and the value at 77 K are by Ziman's formula, which at 77 K lay 10 to 80% above the full Boltzmann equation in our tests.", "The wire is a square one along c, the best of three directions at right angles, whose walls scatter every electron diffusely. Wires in other directions may differ: in our two tests on cubic metals, they gave up to 7% more in NiAl, and about twice as much in ReO₃.", "The mean free path isn't scaled to the converged plasma energy, and its convergence with the mesh for the Fermi surface wasn't checked. With an eighth of the points on the mesh for the Fermi surface, the resistivity comes out within 1%, and changes by up to 3% along single directions, and the wire's differs by 9%. The full mesh's density of states is within 3% of the converged one. The phonons' own mesh wasn't refined."]}, "run_times": {"this_property": ["r²SCAN single point (16 atoms, 36 k-points): 9 s on 4 vCPUs (AMD EPYC).", "r²SCAN single point (16 atoms, 441 k-points): 12 s on 16 vCPUs (AMD EPYC).", "r²SCAN relaxation (16 atoms, 175 k-points, 2 steps): 10 s on 16 vCPUs (AMD EPYC).", "r²SCAN DFPT electron–phonon coupling with its ground state, Boltzmann resistivity and Eliashberg equations (16 atoms, 6×6×6 k-mesh, 2×2×2 q-mesh, 14×14×14 fine k- and q-mesh): 99 min on 60 vCPUs (AMD EPYC).", "Together these used 99 vCPU-hours."]}}